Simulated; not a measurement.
{"formula": "TlInTe2", "space_group": "I4/mcm", "property": "relaxed structure and ground state", "method": {"name": "vdW-DF-cx", "program": "VASP 6.6.1", "in_general": "The crystal is relaxed with density functional theory in VASP, a plane-wave PAW code, using vdW-DF-cx, a nonlocal van der Waals functional, with spin. DFT starts from a learned potential's guess (PET-MAD or PET-OMat) where that lies near the starting structure, and from the starting structure too where the guess goes far. A few collinear magnetic orders are tried wherever a moment survives, and the relaxation keeps the starting symmetry unless such an order lowers it. All this is at 0 K, for perfectly ordered crystals, without zero-point energy, spin–orbit coupling or a Hubbard U. VASP gives the energies, forces and stresses, and our own optimiser moves the atoms and the cell, with the stress corrected for the finite cutoff.", "as_run": ["These runs have the PAW file Te_sv_GW, which has Te's 4s, 4p and 4d shells in the valence, though most of our runs in VASP freeze those."], "caveats": ["Spin–orbit coupling, which is left out, may narrow or close this gap. In our tests on 202 insulators with thallium, pooled over methods from PBE and r²SCAN to hybrids and G₀W₀, it took 0.15 eV off the gap in the median, and up to 1.0."]}, "values": {"volume_Å3_per_atom": 31.81, "density_g_per_cm3": 7.5, "formation_energy_eV_per_atom": -0.345, "band_gap_eV": 0.2, "least_direct_gap_eV": 0.5, "magnetic_order": "none"}, "structure": {"cell": {"a": 8.422, "c": 7.176}, "sites": [["Tl", "4a", 0, 0, 0.25], ["In", "4b", 0, 0.5, 0.25], ["Te", "8h", 0.1848, 0.6848, 0]], "relaxed_in": "vdW-DF-cx", "starting_structure": "a measured one from the Crystallography Open Database", "before_relaxation": {"space_group": "I4/mcm", "cell": {"a": 8.478, "c": 7.185}, "sites": [["Tl", "4a", 0, 0, 0.25], ["In", "4b", 0, 0.5, 0.25], ["Te", "8h", 0.18, 0.68, 0]]}}, "measured": ["Measured at an unlisted temperature: a = 8.478 Å and c = 7.185 Å (Banys et al., Materials Letters 9, 269, 1990; COD 1537729). The relaxed volume is 1.4% smaller. In the measured cell, the relaxed fractional coordinates put every atom within 0.06 Å of its measured place."], "notes_on_the_results": {"notes": ["Relaxed TlInTe₂: space group I4/mcm, 8 atoms in the primitive cell, 31.81 Å³ per atom, 7.50 g/cm³", "Neighbours: Tl has 8 Te at 3.56 Å and 2 Tl at 3.59 Å. In has 4 Te at 2.84 Å [InTe₄ tetrahedron, angles 102 to 114°]. Te has 2 In at 2.84 Å (78° apart) and 4 Tl at 3.56 Å. The shortest In–In distance is 3.59 Å.", "Formation energy: −0.345 eV per atom, from hcp Tl (space group P6_3/mmc), tetragonal In (space group I4/mmm) and trigonal Te (space group P3_121).", "Magnetism: no moments survive from a start with parallel spins.", "Band gap (vdW-DF-cx): 0.20 eV, indirect, from the zone-boundary point k = (1, 0, 0) to a point near k = (0.5, 0.5, 0.26). The least direct gap is 0.50 eV, at a point near k = (1, 0, 0.13). Spin–orbit coupling, which is left out, may narrow or close this gap. In our tests on 202 insulators with thallium, pooled over methods from PBE and r²SCAN to hybrids and G₀W₀, it took 0.15 eV off the gap in the median, and up to 1.0. Here k is in the reciprocal axes of the conventional cell.", "These runs have the PAW file Te_sv_GW, which has Te's 4s, 4p and 4d shells in the valence, though most of our runs in VASP freeze those."]}, "run_times": {"this_calculation": ["VASP, vdW-DF-cx single point (8 atoms, 3×3×3 k-mesh, spin-polarised, light settings): 74 s on 16 vCPUs (AMD EPYC).", "The learned potential PET-OMat, finite-difference Hessian to precondition DFT's relaxation, 2 runs (8 atoms): 8 to 9 s each on 4 vCPUs.", "VASP, vdW-DF-cx relaxation, 2 runs (8 atoms): 8.9 min (3×3×3 k-mesh, 5 steps) and 9.7 min (5×5×5 k-mesh, 4 steps) on 16 vCPUs.", "VASP, vdW-DF-cx single point with band energies (8 atoms, 5×5×5 k-mesh, bands at 116 k-points): 13 min on 16 vCPUs (AMD EPYC).", "Together these used 8.8 vCPU-hours."]}}